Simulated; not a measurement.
{"formula": "KCaScBr6", "space_group": "P-31c", "property": "electric field gradients and quadrupole couplings", "method": {"name": "r²SCAN+rVV10", "program": "dft", "known_error": "In our tests on 74 crystals, 83 quadrupole couplings of various elements lay typically 10% from the measured ones, and within 25% four times in five, though small ones can be far off."}, "notes": ["The gradients are for atoms at rest. Vzz is the tensor's principal value of largest size. A coupling is the size of eQVzz/h, for the isotope's tabulated quadrupole moment Q (Stone, IAEA, INDC(NDS)-0833, 2021).", "The remaining notes are on the crystal's structure and ground state.", "The gap of a halide in r²SCAN+rVV10 is typically 25 to 35% too narrow, by our tests."], "structure": {"cell": {"a": 7.189, "c": 13.555}, "sites": [["K", "2b", 0, 0, 0], ["Ca", "2c", "1/3", "2/3", 0.25], ["Sc", "2d", "2/3", "1/3", 0.25], ["Br", "12i", 0.0231, 0.38, 0.6348]], "relaxed_in": "r²SCAN+rVV10", "starting_structure": "a calculated one from the Alexandria database"}, "values": {"sites": {"K": {"Vzz_1e21_V_per_m2": -0.136, "asymmetry": 0.0, "isotope": "39K", "quadrupole_coupling_size_MHz": 0.198, "highest_NQR_line_MHz": 0.099}, "Ca": {"Vzz_1e21_V_per_m2": 0.5, "asymmetry": 0.0, "isotope": "43Ca", "quadrupole_coupling_size_MHz": 0.496, "highest_NQR_line_MHz": 0.106}, "Sc": {"Vzz_1e21_V_per_m2": -0.3, "asymmetry": 0.0, "isotope": "45Sc", "quadrupole_coupling_size_MHz": 1.62, "highest_NQR_line_MHz": 0.347}, "Br": {"Vzz_1e21_V_per_m2": 10.7, "asymmetry": 0.8, "Vzz_axis": "towards a neighbouring Sc", "isotope": "79Br", "quadrupole_coupling_size_MHz": 79.9, "highest_NQR_line_MHz": 44.0}}}, "ground_state": {"method": "r²SCAN+rVV10", "program": "dft", "energy_above_hull_meV_per_atom": 17, "magnetic_order": "none"}, "notes_on_the_results": {"notes": ["By Löwdin's projections, Br's p orbital along the axis of Vzz holds 1.77 electrons, and the two across it 1.87 each on average. These counts move charge from anions to cations, so they compare only between sites with like neighbours, and to about 0.03 electron. In our tests an imbalance of under 0.2 electron followed the gradient poorly."]}, "run_times": {"this_property": ["r²SCAN+rVV10 single point with electric field gradients (18 atoms, 75 k-points): 24 s on 16 vCPUs (Intel Xeon).", "r²SCAN+rVV10 single point (18 atoms, 75 k-points): 15 s on 16 vCPUs (AMD EPYC).", "Together these used 10 vCPU-minutes."]}}